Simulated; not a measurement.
{"formula": "GeSi", "space_group": "F-43m", "property": "point defect", "of": {"defect": "interstitial Pd"}, "method": {"name": "r²SCAN supercell at one k-point, searched from several starting structures in PBEsol, corrected for its size, and set against HSE06's band edges, with the energies of the states that are stable or nearly so from a larger supercell of 128 atoms", "program": "VASP 6.6.1, with our DFT code for the band edges and the permittivity, and pydefect 0.10.1 for the correction", "known_error": "Twenty-nine levels of Ti to Cu, nearly all in tetrahedral semiconductors, were 0.2 eV from measured ones on average, but both in gaps of over 3.5 eV were 0.8 too high; formation energies were 0.5 eV off for Schottky and Frenkel pairs, nearly all in halides, and a like calculation of neutral oxygen vacancies was 0.8 eV off; those tests had no larger supercell and no 4d or 5d guest."}, "caution": "Some of these results are doubtful; see the notes after them.", "structure": {"cell": {"a": 5.545}, "sites": [["Ge", "4a", 0, 0, 0], ["Si", "4c", 0.25, 0.25, 0.25]], "relaxed_in": "r²SCAN", "starting_structure": "a calculated one from the Materials Project"}, "values": {"host_band_gap_eV": 1.1, "stable_charges": [0], "further_charges_may_be_stable": true, "transition_levels": [], "formation_energy_with_fermi_level_at_valence_band_top_eV": {"+2": 2.33, "+1": 2.1, "0": 1.98}, "formation_energy_with_fermi_level_in_mid_gap_eV": 1.98, "growth_for_these_energies": {"favours_the_defect": "most", "chemical_potentials_from_elements_at_0_K_eV": {"Pd": -1.02}, "in_equilibrium_with": ["the phases into which the crystal would decompose, in its place", "elemental Si", "solid Pd₂Si from the Materials Project"]}}, "ground_state": {"method": "r²SCAN", "program": "our DFT code", "energy_above_hull_meV_per_atom": 13, "magnetic_order": "none"}, "notes_on_the_results": {"notes": ["Charges from +4 to 0 were calculated, in a supercell of 54 atoms whose images lie 11.8 Å apart. There, at one mean-value k-point, away from Γ, VASP relaxed 19 defect structures with PBEsol, and then, with r²SCAN, the best at each charge that the defect held. A relaxation stops, often at its first step in the second functional, once it is predicted to gain under 4 meV more in the first or 8 meV in the second, and that gain is counted. One that runs out of steps may have up to 50 meV left. The size correction (after Kumagai and Oba) uses a static permittivity of 13.0.", "Aligned by the mean electrostatic potential, HSE06's valence-band top lies 0.20 eV below r²SCAN's, and its conduction-band bottom 0.13 eV above r²SCAN's, whose gap is 0.78 eV with the supercell's settings. Unless it is said below, a deep level stays put while those edges move, so its depth changes by that edge's shift.", "With r²SCAN, VASP also relaxed the states that are stable or nearly so in a larger supercell, of 128 atoms whose images lie 15.7 Å apart, and corrected them likewise. That changed their energies by −0.01 eV at +1 and +0.02 eV at 0. The results include those changes, while the structures and any other state's energy are the first cell's. Counting from the valence-band top, the first cell alone gave no level in the gap.", "The defect is neutral at every Fermi level, with no level in the gap. No positive state was found to be stable in the gap (though the crossing (+1/0) lies only 0.12 eV inside the valence band).", "At a charge of 0, it has 4 Si at 2.41 to 2.70 Å and 3 Ge at 2.61 to 2.63 Å.", "At a charge of +2 it or the atoms near it can rearrange, but the best such structure that was found misses being stable by 0.34 eV where it comes nearest: it has 4 Si at 2.40 to 2.81 Å and 3 Ge at 2.56 to 2.61 Å.", "These energies put the crystal 13 meV per atom above its competing phases of other formulas, which is within the functional's error, so it is taken as level with them, which narrows the chemical potentials' range or fixes them. From its element at 0 K, whatever else that would form, it costs 1.02 eV less.", "Where Pd has a partly filled d or f shell, its levels are less sure, since r²SCAN misplaces such a shell. No run was made at a negative charge, since the search stops where PBEsol shows no level of the defect's own for more electrons, so such a state isn't ruled out. At a charge of +1 the defect misses being stable only because an empty level with a wide orbital is taken to move with the valence-band top. If that level is really the defect's own, the defect may turn positive in the gap after all.", "With the Fermi level at the valence-band top, the formation energy is 4.62 eV at a charge of +4 and 3.36 eV at +3. By these runs those charges are never stable, and in a larger cell the defect may not keep them.", "At a charge of +1, where it isn't stable, the last carriers may be the band's own, which only so small a cell holds near the defect. Only its likeliest places were calculated, so a lower one may have been missed. Only the nearest neighbours are listed, so longer bonds may be left out.", "Another form of this crystal is 5 meV per atom lower, so this one may be unstable to a distortion that this supercell can't hold.", "The functionals r²SCAN, HSE06 and DD-RSH-CAM agree that this defect stays neutral, with no donor or acceptor level. Further charges may be stable in each. These results aren't independent: each hybrid starts from r²SCAN's structures and spins and tries no other charge, and r²SCAN takes HSE06's band edges.", "Across a series of dopants between the atoms in this crystal, r²SCAN and HSE06 agree on the trend of the levels that both give as values. Among 7 dopants, 25 pairs of those levels have the same charges and lie at least 5% of the gap apart in some functional, and both put 25 of these pairs in the same order. That leaves out any level that one of them doesn't settle, on which they may agree less. On whether a dopant can turn positive, negative, both or neither anywhere in the gap, they agree for 14 of the 14 whose stable charges both give. DD-RSH-CAM has too few of those levels to be compared.", "The remaining notes are on the crystal's structure and ground state.", "At its size, the gap in r²SCAN is typically 20 to 40% too narrow, by our tests, and can be under half the real one."]}, "run_times": {"this_property": ["Our DFT code, r²SCAN single point (2 atoms, 6×6×6 k-mesh): 2 s on 4 vCPUs (AMD EPYC 9R05).", "Our DFT code, HSE06 single point with band energies (2 atoms, 7×7×7 k-mesh, bands at 3 k-points): 6 s on 16 vCPUs (AMD EPYC).", "Our DFT code, r²SCAN single point with band energies (2 atoms, 432 k-points, bands at 4 k-points): 3 s on 4 vCPUs (Intel Xeon 6975P-C).", "Our DFT code, r²SCAN DFPT Γ-point phonons, permittivity and Born charges with their ground state (2 atoms, 7×7×7 k-mesh, 10×10×10 k-mesh for the density and further k-points of its own for the field's response): 12 s on 4 vCPUs (Intel Xeon 6975P-C).", "pydefect, finite-size charge corrections, 21 runs: 2 to 3 s each on 4 vCPUs (AMD EPYC), summing to 50 s.", "Its runs, timed or not, include those on the perfect crystal, and any on an element, but not those behind its hull of competing phases."]}}